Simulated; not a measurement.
{"formula": "Li2BeI4", "space_group": "I-42m", "property": "electric field gradients and quadrupole couplings", "method": {"name": "r²SCAN+rVV10", "program": "dft", "known_error": "In our tests on 74 crystals, 83 quadrupole couplings of various elements lay typically 10% from the measured ones, and within 25% four times in five, though small ones can be far off."}, "notes": ["The gradients are for atoms at rest. Vzz is the tensor's principal value of largest size. A coupling is the size of eQVzz/h, for the isotope's tabulated quadrupole moment Q (Stone, IAEA, INDC(NDS)-0833, 2021).", "Spin–orbit coupling is left out, which can move the gradients at and beside I. In our tests it moved some heavy elements' by next to nothing, and Bi's in Bi₂Se₃ by over half.", "The remaining notes are on the crystal's structure and ground state.", "The gap of a halide in r²SCAN+rVV10 is typically 25 to 35% too narrow, by our tests.", "With spin–orbit coupling a gap in r²SCAN+rVV10 is usually too narrow, so it needn't be nearer the real one than the gap without."], "structure": {"cell": {"a": 6.329, "c": 11.492}, "sites": [["Li", "4d", 0, 0.5, 0.25], ["Be", "2a", 0, 0, 0], ["I", "8i", 0.2282, 0.2282, 0.1141]], "relaxed_in": "r²SCAN+rVV10", "starting_structure": "a calculated one, made by putting other elements into a structure from the Materials Project or the Crystallography Open Database and relaxing it with the learned potential PET-OMat"}, "values": {"sites": {"Li": {"Vzz_1e21_V_per_m2": 0.0}, "Be": {"Vzz_1e21_V_per_m2": 0.023, "asymmetry": 0.0, "isotope": "9Be", "quadrupole_coupling_size_MHz": 0.03, "highest_NQR_line_MHz": 0.015}, "I": {"Vzz_1e21_V_per_m2": 28.4, "asymmetry": 0.47, "Vzz_axis": "towards a neighbouring Be", "isotope": "127I", "quadrupole_coupling_size_MHz": 472, "highest_NQR_line_MHz": 136}}}, "ground_state": {"method": "r²SCAN+rVV10", "program": "dft", "energy_above_hull_meV_per_atom": 12, "magnetic_order": "none"}, "notes_on_the_results": {"notes": ["By Löwdin's projections, I's p orbital along the axis of Vzz holds 1.60 electrons, and the two across it 1.89 each on average. These counts move charge from anions to cations, so they compare only between sites with like neighbours, and to about 0.03 electron. In our tests such counts followed large changes of a gradient, but not always those of about 10%.", "At Li, Vzz is under 0.005 in size, and is counted as zero."]}, "run_times": {"this_property": ["r²SCAN+rVV10 single point with electric field gradients (7 atoms, 200 k-points): 27 s on 4 vCPUs (Intel Xeon).", "r²SCAN+rVV10 single point (7 atoms, 200 k-points): 32 s on 4 vCPUs (Intel Xeon).", "Together these used 3.9 vCPU-minutes."]}}